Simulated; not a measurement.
{"formula": "NiBi3", "space_group": "P2_1/m", "property": "electric field gradients and quadrupole couplings", "method": {"name": "r²SCAN+rVV10", "program": "our DFT code", "known_error": "In our tests on 74 crystals, 83 quadrupole couplings of various elements lay typically 10% from the measured ones, and within 25% four times in five, though small ones can be far off."}, "notes": ["The gradients are for atoms at rest. Vzz is the tensor's principal value of largest size. A coupling is the size of eQVzz/h, for the isotope's tabulated quadrupole moment Q (Stone, IAEA, INDC(NDS)-0833, 2021, and for Bi arXiv:2503.19488). A site's number counts its element's sites in the structure's order. The gradients are calculated with harder PAW data than usual, which can change the gradients at elements other than Bi by about a tenth.", "Spin–orbit coupling is left out, which can move the gradients at and beside Bi. In our tests it moved some heavy elements' by next to nothing, and Bi's in Bi₂Se₃ by over half.", "The gradient at Ni is less sure than the known error says. In our repeats of gradients over 0.3 × 10²¹ V/m² that passed our other checks, our DFT code's and VASP's sizes differed by over a quarter at 17 of 48 sites of Ni and 12 of 44 of Ir, against 4% of all others."], "caution": "Some of these results are doubtful; see the notes after them.", "structure": {"cell": {"a": 6.74, "b": 3.435, "c": 9.505, "beta": 108.14}, "sites": [["Ni", "2e", 0.2274, 0.25, 0.1792], ["Bi", "2e", 0.4381, 0.25, 0.7059], ["Bi", "2e", 0.81, 0.25, 0.0454], ["Bi", "2e", 0.844, 0.25, 0.6186]], "relaxed_in": "r²SCAN+rVV10", "starting_structure": "a calculated one from the Alexandria database"}, "values": {"sites": {"Ni": {"Vzz_1e21_V_per_m2": 1.0, "asymmetry": 0.56, "isotope": "61Ni", "quadrupole_coupling_size_MHz": 3.92, "highest_NQR_line_MHz": 2.06}, "Bi1": {"Vzz_1e21_V_per_m2": 5.24, "asymmetry": 0.96, "Vzz_axis": "along b", "isotope": "209Bi", "quadrupole_coupling_size_MHz": 53.4, "highest_NQR_line_MHz": 8.21}, "Bi2": {"Vzz_1e21_V_per_m2": -22.2, "asymmetry": 0.16, "Vzz_axis": "at 43° to its shortest bond (to Ni)", "isotope": "209Bi", "quadrupole_coupling_size_MHz": 227, "highest_NQR_line_MHz": 37.7}, "Bi3": {"Vzz_1e21_V_per_m2": -18.1, "asymmetry": 0.27, "Vzz_axis": "at 41° to its shortest bond (to Ni)", "isotope": "209Bi", "quadrupole_coupling_size_MHz": 184, "highest_NQR_line_MHz": 30.5}}}, "ground_state": {"method": "r²SCAN+rVV10", "program": "our DFT code", "energy_above_hull_meV_per_atom": 74, "magnetic_order": "none"}, "notes_on_the_results": {"notes": ["By Löwdin's projections, Bi1's p orbital along the axis of Vzz holds 1.04 electrons, and the two across it 1.06 each on average; Bi2's p orbital along the axis of Vzz holds 1.12 electrons, and the two across it 1.01 each on average; Bi3's p orbital along the axis of Vzz holds 1.10 electrons, and the two across it 1.04 each on average. These counts move charge from anions to cations, so they compare only between sites with like neighbours, and to about 0.03 electron. In our tests an imbalance of under 0.2 electron followed the gradient poorly.", "At Ni, a coarser mesh of k-points may change the gradient by up to a quarter, or by 0.04 × 10²¹ V/m² where it is small.", "Where the asymmetry is near 1, Vzz's sign and axis say little.", "The remaining notes are on the crystal's structure and ground state.", "Another structure of this formula, one from the Materials Project in space group Pnma, lies 60 meV per atom below the crystal."]}, "run_times": {"this_property": ["Our DFT code, r²SCAN+rVV10 single point with electric field gradients, 2 runs (8 atoms, 800 eV cutoff): 84 s (1,960 k-points) and 2.0 min (910 k-points) on 16 vCPUs.", "Our DFT code, r²SCAN+rVV10 single point (8 atoms, 432 k-points): 27 s on 16 vCPUs (Intel Xeon).", "Together these used 62 vCPU-minutes."]}}